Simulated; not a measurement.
{"formula": "Ca3Cu6Sn5", "space_group": "Immm", "property": "plasma frequency and Fermi velocity", "method": {"name": "r²SCAN", "program": "The DFT code and BoltzTraP2 26.3.1", "known_error": "In our tests on 28 metals, its plasma frequencies missed the measured ones by 13% in the median and were mostly too high, most of all in the magnets Fe and FeSn, at 1.7 and 2.6 times the measured."}, "notes": ["BoltzTraP2 interpolated the bands from 2392 irreducible k-points. The sums over the Fermi surface are at 300 K, without spin–orbit coupling. The plasma frequency is Drude's, unscreened. All electrons are taken to have one mean free path λ, which isn't calculated. Correlations that make electrons heavier are left out."], "values": {"plasma_frequency_eV": 3.99, "rms_fermi_velocity_1e5_m_per_s": 5.65, "resistivity_times_mean_free_path_1e-16_ohm_m2": 19.5, "lowest_plasma_frequency_eV": 3.31, "highest_plasma_frequency_eV": 4.52, "resistivity_times_mean_free_path_along_best_axis_1e-16_ohm_m2": 17.5, "resistivity_times_mean_free_path_along_worst_axis_1e-16_ohm_m2": 24.1}, "structure": {"cell": {"a": 4.352, "b": 10.002, "c": 12.768}, "sites": [["Ca", "2a", 0, 0, 0], ["Ca", "4i", 0, 0, 0.3109], ["Cu", "4h", 0, 0.1984, 0.5], ["Cu", "8l", 0, 0.2822, 0.1155], ["Sn", "2d", 0.5, 0, 0.5], ["Sn", "8l", 0, 0.3429, 0.3271]], "relaxed_in": "r²SCAN", "starting_structure": "a calculated one from the Alexandria database"}, "ground_state": {"method": "r²SCAN", "program": "dft", "energy_above_hull_meV_per_atom": 16, "magnetic_order": "none"}, "notes_on_the_results": {"notes": ["The plasma frequency is 4.52 eV along b, 4.05 along a and 3.31 along c, with a root mean square of 3.99. On their own k-mesh, these sums have 0.38 states per eV and atom at the Fermi level.", "The resistivity times λ is 17.5 × 10⁻¹⁶ Ω m² along b, 18.0 along a and 24.1 along c, with a harmonic mean of 19.5."]}, "run_times": {"this_property": ["r²SCAN single point with band energies, 11 runs (14 atoms, 160 k-points): from 10 s (bands at 54 k-points) to 60 s (bands at 797 k-points) on 16 vCPUs, summing to 5.7 min.", "BoltzTraP2, band interpolation and Boltzmann transport, 5 runs (14 atoms, 8 bands): from 3 s (54 irreducible k-points) to 32 s (2,392 irreducible k-points) on 4 vCPUs (AMD EPYC), summing to 53 s.", "Together these used 94 vCPU-minutes."]}}